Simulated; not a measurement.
{"formula": "ZrSeS2", "space_group": "P2_1/m", "property": "phonon spectrum", "method": {"name": "harmonic phonons by finite displacements in r²SCAN+rVV10", "program": "The DFT code for the forces and phonopy 4.13 for the interpolation, with our own scripts for the force constants and sums", "known_error": "In our tests of r²SCAN on insulators without moments, the highest optical frequency at Γ, without any longitudinal shift, was typically 1.3% from the measured one (91 crystals) and the entropy at 298 K 1.2% (62), with nine in ten within about 6 and 4%, but one soft polar mode was 30% too low."}, "notes": ["The force constants are from frozen waves at 8 distinct wavevectors, on a superlattice that is at least 7 Å across.", "The LO–TO splitting is from Born charges and ε∞ found by perturbation theory with r²SCAN.", "The sums over the modes are given whether or not the crystal survives to each temperature, and leave out anharmonicity and thermal expansion.", "An instability between the calculated wavevectors could be missed, as could a weak one to a uniform strain.", "The Debye temperature is that of a Debye spectrum with the same mean frequency, and can lie far from the usual one, which rests on the sound waves.", "The dispersion's lines are in the reciprocal axes of the conventional cell, and run from Γ up to the wave that doubles the primitive cell. A point with * is interpolated, which is least sure for the lowest branches, and can make a real mode imaginary. At ζ = 0 the longitudinal modes have their shift for that direction. On a superlattice under 10 Å across, a low mode with * can be off by half or more, as one was in our test of HfVGe.", "Wavevectors q are in the reciprocal axes of the conventional cell."], "caution": "Some of these results are doubtful; see the notes after them.", "values": {"has_imaginary_modes": false, "highest_frequency_cm-1": 535, "optical_frequencies_at_gamma_cm-1": [81, 90, 100, 123, 134, 138, 145, 154, 161, 183, 200, 206, 224, 239, 241, 278, 281, 288, 290, 527, 531], "frequencies_at_zone_boundary_cm-1": {"q = (0, 0, 1/2)": [19, 26, 42, 73, 84, 110, 120, 126, 133, 147, 156, 159, 184, 198, 206, 229, 239, 241, 276, 283, 284, 301, 530, 531], "q = (1/2, 0, 1/2)": [64, 67, 70, 72, 125, 129, 136, 137, 139, 142, 167, 167, 177, 179, 219, 222, 240, 241, 274, 276, 295, 300, 531, 535], "q = (1/2, 0, 0)": [65, 66, 71, 74, 123, 127, 136, 137, 139, 143, 167, 168, 177, 177, 219, 222, 240, 240, 276, 284, 293, 297, 531, 535], "q = (0, 1/2, 1/2)": [93, 93, 101, 101, 110, 110, 170, 170, 182, 182, 189, 189, 202, 202, 238, 238, 258, 258, 270, 270, 274, 274, 521, 521], "q = (0, 1/2, 0)": [93, 93, 100, 100, 110, 110, 172, 172, 182, 182, 189, 189, 200, 200, 238, 238, 258, 258, 268, 268, 275, 275, 521, 521], "q = (1/2, 1/2, 1/2)": [102, 102, 133, 133, 142, 142, 161, 161, 170, 170, 185, 185, 210, 210, 246, 246, 260, 260, 266, 266, 279, 279, 525, 525], "q = (1/2, 1/2, 0)": [102, 102, 132, 132, 144, 144, 161, 161, 168, 168, 184, 184, 210, 210, 246, 246, 260, 260, 267, 267, 279, 279, 525, 525]}, "dispersion_cm-1": {"(ζ, 0, 0)": {"ζ = 0": [0, 0, 0, 81, 90, 100, 123, 134, 138, 145, 154, 161, 192, 200, 207, 224, 239, 241, 278, 288, 288, 295, 527, 531], "ζ = 1/8*": [16, 20, 35, 88, 88, 104, 126, 134, 137, 144, 156, 162, 188, 203, 205, 224, 239, 241, 277, 287, 289, 296, 527, 532], "ζ = 1/4*": [35, 39, 65, 84, 102, 112, 129, 134, 140, 142, 160, 165, 182, 195, 211, 225, 240, 241, 276, 285, 291, 296, 529, 533], "ζ = 3/8*": [53, 55, 77, 78, 116, 123, 132, 135, 140, 145, 165, 167, 178, 184, 216, 223, 240, 241, 276, 284, 292, 297, 530, 534], "ζ = 1/2": [65, 66, 71, 74, 123, 127, 136, 137, 139, 143, 167, 168, 177, 177, 219, 222, 240, 240, 276, 284, 293, 297, 531, 535]}, "(0, ζ, 0)": {"ζ = 0": [0, 0, 0, 81, 90, 100, 123, 134, 138, 152, 154, 161, 183, 200, 207, 224, 241, 278, 281, 288, 290, 301, 527, 531], "ζ = 1/8*": [27, 28, 70, 80, 99, 113, 119, 132, 140, 165, 168, 172, 192, 197, 205, 220, 253, 275, 277, 281, 284, 301, 526, 529], "ζ = 1/4*": [57, 58, 85, 98, 110, 118, 139, 151, 153, 178, 184, 192, 192, 211, 214, 215, 264, 264, 269, 271, 274, 298, 523, 525], "ζ = 3/8*": [84, 86, 91, 98, 108, 117, 164, 165, 174, 187, 190, 190, 194, 210, 231, 233, 257, 258, 263, 263, 277, 290, 521, 522], "ζ = 1/2": [93, 93, 100, 100, 110, 110, 172, 172, 182, 182, 189, 189, 200, 200, 238, 238, 258, 258, 268, 268, 275, 275, 521, 521]}, "(0, 0, ζ)": {"ζ = 0": [0, 0, 0, 81, 90, 100, 123, 134, 138, 145, 154, 161, 183, 200, 207, 224, 239, 241, 278, 281, 288, 298, 530, 531], "ζ = 1/8*": [7, 9, 15, 80, 89, 102, 123, 134, 136, 146, 154, 161, 183, 200, 206, 225, 239, 241, 277, 281, 287, 299, 530, 531], "ζ = 1/4*": [13, 18, 28, 77, 87, 105, 122, 132, 134, 146, 155, 160, 183, 199, 206, 227, 239, 241, 277, 282, 286, 300, 530, 531], "ζ = 3/8*": [18, 24, 38, 74, 85, 108, 121, 128, 133, 147, 156, 159, 184, 198, 206, 228, 239, 241, 276, 282, 285, 300, 530, 531], "ζ = 1/2": [19, 26, 42, 73, 84, 110, 120, 126, 133, 147, 156, 159, 184, 198, 206, 229, 239, 241, 276, 283, 284, 301, 530, 531]}}, "density_of_states": {"bin_width_cm-1": 40, "percent_of_modes": [1, 5, 14, 15, 19, 12, 20, 6, 0, 0, 0, 0, 0, 8]}, "mean_frequency_cm-1": 212, "mean_frequency_by_element_cm-1": {"Zr": 189, "Se": 165, "S": 246}, "debye_temperature_of_the_mean_frequency_K": 406, "widest_gap_cm-1": 220, "branch_groups": [{"branches": 22, "range_cm-1": [0, 301], "kinetic_energy_percent": {"S": 46, "Se": 27, "Zr": 27}}, {"branches": 2, "range_cm-1": [521, 535], "kinetic_energy_percent": {"S": 99}}], "zero_point_energy_meV_per_atom": 39.4, "vibrational_free_energy_meV_per_atom": {"50 K": 39, "100 K": 36, "200 K": 21, "298 K": -5, "600 K": -125, "1000 K": -342}, "vibrational_entropy_J_per_K_mol_atoms": {"50 K": 2.4, "100 K": 8.7, "200 K": 20.6, "298 K": 29.2, "600 K": 45.7, "1000 K": 58.2}, "isochoric_heat_capacity_J_per_K_mol_atoms": {"50 K": 5.3, "100 K": 13.4, "200 K": 20.3, "298 K": 22.5, "600 K": 24.3, "1000 K": 24.7}, "isochoric_specific_heat_at_298_K_J_per_g_K": 0.384, "mean_on_site_force_constant_N_per_m": {"Zr": 229, "Se": 139, "S": 152}, "rms_displacement_along_one_axis_at_298_K_Å": {"Zr": 0.081, "Se": 0.083, "S": 0.105}, "rms_displacement_along_one_axis_at_0_K_Å": {"Zr": 0.036, "Se": 0.039, "S": 0.055}, "rms_displacement_by_axis_at_298_K_Å": {"Zr": {"a": 0.085, "b": 0.068, "c": 0.089}, "Se": {"a": 0.08, "b": 0.083, "c": 0.086}, "S": {"a": 0.105, "b": 0.1, "c": 0.11}}}, "structure": {"cell": {"a": 5.345, "b": 3.687, "c": 9.122, "beta": 97.41}, "sites": [["Zr", "2e", 0.2139, 0.25, 0.3357], ["Se", "2e", 0.7367, 0.25, 0.4409], ["S", "2e", 0.0201, 0.25, 0.8316], ["S", "2e", 0.6325, 0.25, 0.8355]], "relaxed_in": "r²SCAN+rVV10", "starting_structure": "a calculated one from the Open Quantum Materials Database"}, "ground_state": {"method": "r²SCAN+rVV10", "program": "dft", "energy_above_hull_meV_per_atom": 54, "magnetic_order": "none"}, "notes_on_the_results": {"notes": ["The optical frequencies at Γ are without the shift of the longitudinal modes, which takes none above the highest.", "The zone's boundary is listed only where a wave doubles the cell. The softest mode there has 40% of its kinetic energy on Zr, 36% on Se and 23% on S, and moves the atoms mostly along a.", "The displacements are rough, since they rest on long waves that slide layers, chains or molecules past one another.", "The remaining notes are on the crystal's structure and ground state.", "The crystal lies 54 meV per atom above another structure of this formula, one from our own calculations in space group P2_1/m too but with its atoms arranged differently.", "At its size, the gap in r²SCAN+rVV10 is typically 20 to 40% too narrow, by our tests, and can be under half the real one."]}, "run_times": {"this_property": ["r²SCAN+rVV10 single point, 65 runs: from 11 s (8 atoms, 384 k-points) to 38 s (16 atoms, 192 k-points) on 16 vCPUs, summing to 30 min.", "r²SCAN DFPT permittivity and Born charges with their ground state (8 atoms, 140 k-points, 480-point k-mesh for the density and further k-points of its own for the field's response): 6.5 min on 4 vCPUs (Intel Xeon Platinum 8488C).", "phonopy, phonon spectrum and thermal properties from given force constants (8 atoms): 2 s on 4 vCPUs (Intel Xeon).", "phonopy, phonon density of states from given force constants (8 atoms): 3 s on 4 vCPUs (Intel Xeon).", "phonopy, phonon dispersion from given force constants (8 atoms): 1 s on 4 vCPUs (Intel Xeon).", "Together these used 8.5 vCPU-hours."]}}